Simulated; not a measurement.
{"formula": "YAgW2O8", "space_group": "C2/m", "property": "effective masses", "method": {"name": "r²SCAN without spin–orbit coupling or phonons, as the bare bands' conductivity masses, averaged over each edge's carriers at 300 K", "program": "The DFT code and BoltzTraP2 26.3.1", "known_error": "We have no test on bands as narrow as its holes', whose masses depend strongly on the functional, and whose real carriers often hop as small polarons, while in our tests the electrons' masses of 12 semiconductors were 8% off HSE06's."}, "notes": ["A carrier's mass is the harmonic mean over directions.", "The distance to the next band is the least at one k-point, among the states within 0.1 eV of the edge.", "Spin–orbit coupling on its heavy atoms can change the masses markedly.", "Values are capped at 50 mₑ. A heavier mass is only rough, and the interpolation's noise can make it far too light.", "Coordinates of k are in the reciprocal axes of the conventional cell.", "The remaining notes are on the crystal's structure and ground state.", "r²SCAN puts Cu's and Ag's filled d levels too high, so such a compound's gap is typically 0.8 to 1.5 eV too narrow, and can close."], "caution": "Some of these results are doubtful; see the notes after them.", "structure": {"cell": {"a": 9.884, "b": 10.733, "c": 7.217, "beta": 127.24}, "sites": [["Ag", "4i", 0.1841, 0, 0.5166], ["Y", "4g", 0, 0.1941, 0], ["W", "4h", 0, 0.3334, 0.5], ["W", "4i", 0.2933, 0, 0.0301], ["O", "4i", 0.0596, 0, 0.8672], ["O", "4i", 0.4782, 0, 0.662], ["O", "8j", 0.0485, 0.2337, 0.3524], ["O", "8j", 0.1713, 0.3705, 0.0891], ["O", "8j", 0.2254, 0.3754, 0.7538]], "relaxed_in": "r²SCAN", "starting_structure": "a calculated one from the Materials Cloud three-dimensional crystals database, as copied in the data set Massive Atomic Diversity"}, "values": {"electron_mass_mₑ": 2.6, "electron_masses_by_direction_mₑ": {"at 2° from the normal to the bc plane": 1.6, "at 2° from c": 3.8, "along b": 4.3}, "electron_density_of_states_mass_mₑ": 5.6, "effective_density_of_conduction_states_at_300_K_per_cm3": 3.3e+20, "conduction_bottom_at": "zone-boundary point k = (0, 0, 0.5)", "distance_to_the_next_conduction_band_eV": 0.11, "hole_mass_mₑ": 3.2, "hole_masses_by_direction_mₑ": {"at 13° from the normal to the bc plane": 1.3, "at 13° from c": 7.2, "along b": "over 50"}, "hole_density_of_states_mass_mₑ": 6.0, "effective_density_of_valence_states_at_300_K_per_cm3": 3.6e+20, "valence_top_at": "Γ", "distance_to_the_next_valence_band_eV": 0.07}, "ground_state": {"method": "r²SCAN", "program": "dft", "energy_above_hull_meV_per_atom": 0, "magnetic_order": "none"}, "notes_on_the_results": {"notes": ["Holes, whose edge lies at Γ: 1.28 mₑ at 13° from the normal to the bc plane, 7.18 at 13° from c and 85 along b, with a harmonic mean of 3.21. Their density-of-states mass, with all bands and valleys, is 5.95 mₑ. At the edge's own wavevector, the next band lies 0.26 eV lower. Among the states within 0.1 eV of the edge, that vertical distance falls to about 0.07 eV.", "HSE06 puts the conduction bottom near k = (0, 0.44, 0), so the electrons' masses may differ from these.", "The remaining notes are on the crystal's structure and ground state.", "Learned potentials relaxed some other structures of this formula and put them higher, and DFT didn't calculate them, so one may still be lower."]}, "run_times": {"this_property": ["r²SCAN single point with band energies, 5 runs (24 atoms, 36 k-points): from 13 s (bands at 54 k-points) to 29 s (bands at 286 k-points) on 16 vCPUs (AMD EPYC), summing to 1.8 min.", "BoltzTraP2, band interpolation and Boltzmann transport (24 atoms, 9 bands, 570 irreducible k-points): 8 s on 4 vCPUs (AMD EPYC).", "Together these used 29 vCPU-minutes."]}}